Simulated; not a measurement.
{"formula": "Nb4AuSnC2", "space_group": "P-6m2", "property": "Mössbauer parameters", "of": {"nucleus": "197Au"}, "method": {"name": "r²SCAN", "program": "dft", "known_error": "Those of linear gold(I) were 11 to 38% too small, and those of square-planar gold(III) up to 1.9 mm/s off, most of all where the measured one is near zero."}, "notes": ["Spin–orbit coupling is left out, which can move the gradients at and beside Au and Sn. In our tests it moved some heavy elements' by next to nothing, and Bi's in Bi₂Se₃ by over half.", "The line was fitted to shifts from −1.47 to +2.45 mm/s, so one outside that range may be further off."], "structure": {"cell": {"a": 3.218, "c": 13.768}, "sites": [["Nb", "2g", 0, 0, 0.3298], ["Nb", "2h", "1/3", "2/3", 0.1614], ["Au", "1a", 0, 0, 0], ["Sn", "1d", "1/3", "2/3", 0.5], ["C", "2i", "2/3", "1/3", 0.2437]], "relaxed_in": "r²SCAN", "starting_structure": "a calculated one from the Open Quantum Materials Database"}, "values": {"sites": {"Au": {"isomer_shift_mm_per_s": null, "quadrupole_splitting_mm_per_s": -3.76, "Vzz_1e21_V_per_m2": -35.4, "asymmetry": 0, "Vzz_axis": "along c"}}}, "ground_state": {"method": "r²SCAN", "program": "dft", "energy_above_hull_meV_per_atom": 3, "magnetic_order": "none"}, "notes_on_the_results": {"notes": ["The parameters are for atoms at rest. Velocities are for the γ ray of 77.3 keV. The splitting has the sign of eQVzz, for the ground level's tabulated quadrupole moment Q of +547 mb (Stone, IAEA, INDC(NDS)-0833, 2021).", "At Au the isomer shift comes out as +4.91 mm/s.", "By Löwdin's projections in the DFT code, Au's d orbitals hold 9.55 electrons, and dxy + dx²−y² − (dxz + dyz)/2 − dz² is +0.09, with z along the axis of Vzz. These counts move charge from anions to cations, so they compare only between sites with like neighbours, and to about 0.03 electron. A positive imbalance makes Vzz more positive, but uneven p orbitals, which aren't counted, often outweigh it.", "The isomer shift is against a source in Pt, from the density at the nucleus by a straight line that is fitted to the measured shifts of 12 sites. It misses those by nearly a fifth of their range, so the shift isn't given as a value."]}, "run_times": {"this_property": ["r²SCAN single point with electric field gradients (8 atoms, 3,750 k-points): 2.5 min on 4 vCPUs (Intel Xeon).", "r²SCAN single point with electric field gradients on a coarser k-mesh as a check (8 atoms, 2,000 k-points): 47 s on 4 vCPUs (Intel Xeon).", "r²SCAN single point (8 atoms, 900 k-points): 24 s on 4 vCPUs (AMD EPYC).", "Together these used 15 vCPU-minutes."]}}